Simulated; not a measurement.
{"formula": "AgSbO3", "space_group": "Fd-3m", "property": "the band gap in LAK, TASK, mTASK or HLE17, semilocal stand-ins for a hybrid", "method": {"name": "a meta-GGA made for gaps, starting from the crystal as relaxed in r²SCAN", "program": "VASP 6.6.1", "settings": {"functional": "LAK"}, "run_in": "LAK", "in_general": "Each meta-GGA is self-consistent on the ground state's structure and magnetic order, without spin–orbit coupling. Against measured gaps, our mean signed errors for s–p semiconductors and for insulators over 4.5 eV were: TASK +0.1 and −0.5 eV, mTASK +0.4 and +0.5, LAK −0.2 and −2.4, HLE17 −0.3 and −1.7, and r²SCAN −0.6 and −2.5. All were low for oxides with empty d shells, and TASK averaged −0.7 in oxides and fluorides. VASP gives the levels, and our own scripts find the band edges. Any check in GPAW calls Libxc through a wrapper of our own for LAK and HLE17, and makes some of its PAW files afresh."}, "values": {"band_gap_in_LAK_in_eV": 1.21, "excess_of_the_least_direct_gap_over_the_band_gap_in_LAK_in_eV": 0}, "structure": {"origin_choice": 2, "cell": {"a": 10.285}, "sites": [["Ag", "16c", 0, 0, 0], ["Sb", "16d", 0.5, 0.5, 0.5], ["O", "48f", 0.4257, 0.125, 0.125]], "relaxed_in": "r²SCAN", "starting_structure": "a measured one from the Crystallography Open Database"}, "notes_on_the_results": {"notes": ["Band gap in LAK, by VASP, on the structure that r²SCAN gave: 1.21 eV, direct, at Γ.", "Band gap in r²SCAN itself, by our DFT code in the ground state: 0.95 eV, direct, at Γ."]}, "run_times": {"this_calculation": ["VASP, LAK ground state and band-edge search (20 atoms, 4×4×4 k-mesh): 9.7 min on 16 vCPUs (Intel Xeon)."]}}